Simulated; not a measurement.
{"formula": "Sc2V3Si4", "space_group": "P4_12_12", "property": "surface energy and work function", "of": {"face": "(1 1 0)", "termination": "Sc4VSi4, with 2 Si at 0.39 Å beneath it as cut"}, "method": {"name": "r²SCAN on a slab", "program": "dft", "known_error": "In our r²SCAN tests on four faces of Fe and Ni, work functions were 0.25 to 1.0 eV too low, and Fe's mean surface energy matched measurement; other magnets' are untested."}, "notes": ["The slab was started in the crystal's magnetic order, and no other was tried at the face.", "The surface stress is rough: in our test on one face of a metal, it went from 0.8 to 1.9 N/m with the mesh and the thickness.", "The cut breaks 17.5 Sc–Si (2.69 to 2.80 Å), 10.5 Sc–V (3.11 to 3.43 Å), 10.5 V–Si (2.49 to 2.59 Å), 3.5 Sc–Sc (3.41 Å), 3.5 Si–Si (2.40 Å) and 3.5 V–V (2.87 Å) bonds per nm², for the two new faces together.", "The slab is bare and stoichiometric. A learned potential (PET-OMat) chose its cut and starting positions, from which r²SCAN relaxed it. A reconstruction may have been missed, and no other thickness was tried."], "caution": "The crystal's structure or ground state is in some doubt; see the notes after the results.", "structure": {"cell": {"a": 6.605, "c": 12.228}, "sites": [["Sc", "8b", 0.0021, 0.3376, 0.2196], ["V", "4a", 0.1689, 0.1689, 0], ["V", "8b", 0.0084, 0.8433, 0.1236], ["Si", "8b", 0.0408, 0.294, 0.8141], ["Si", "8b", 0.1297, 0.7965, 0.9303]], "relaxed_in": "r²SCAN", "starting_structure": "a calculated one from the Materials Project", "slab": {"atoms": 108, "thickness_A": 14.0, "surface_cell": {"a": 9.34, "b": 12.23, "gamma": 90.0}}}, "values": {"surface_energy_J_per_m2": 1.93, "work_function_eV": 4.16, "tensile_surface_stress_averaged_over_directions_N_per_m": 1.7, "outer_atoms_move_out_from_slab_middle_A": {"Si": 0.08, "Sc": 0.0, "V": -0.17}}, "ground_state": {"method": "r²SCAN", "program": "dft", "energy_above_hull_meV_per_atom": 0, "magnetic_order": "ferrimagnetic", "kind_of_order_is_decided_in_this_method": false}, "notes_on_the_results": {"notes": ["The remaining notes are on the crystal's structure and ground state.", "The magnetic order is undecided, since the lowest states are too close to rank with confidence. DFT often gives a metal weak moments that the real one lacks, so this one's may not be real."]}, "run_times": {"this_property": ["The learned potential PET-OMat, first guess at the structure, which DFT may not use (36 atoms): 11 s on 4 vCPUs (AMD EPYC).", "The learned potential PET-OMat, screening and relaxations of candidate slabs, 4 runs: from 59 s (at most 96 atoms, 1 face) to 3.1 min (at most 163 atoms, 9 faces) on 16 vCPUs (AMD EPYC), summing to 8.7 min.", "r²SCAN relaxation in a fixed cell, 4 runs (spin-polarised, cell with vacuum): from 2.6 min (36 atoms, 36 k-points, 5 steps) to 6.2 min (108 atoms, 12 k-points, 5 steps) on 16 vCPUs (AMD EPYC), summing to 18 min.", "r²SCAN single point, 8 runs (spin-polarised): from 2.1 min (36 atoms, 486 k-points) to 11 min (108 atoms, 30 k-points, cell with vacuum) on 16 vCPUs (AMD EPYC), summing to 41 min.", "Together these used 18 vCPU-hours.", "These runs were for 4 cuts of its faces together."]}}